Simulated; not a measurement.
{"formula": "GeTe", "space_group": "R3m", "property": "a dopant's or impurity's charge states, levels and formation energy", "of": {"defect": "Sr on Ge's site"}, "series": ["Guests on Ge's site in GeTe (R3m)", "Sr on Ge's site in different crystals"], "results": {"r²SCAN+rVV10": {"method": {"name": "r²SCAN+rVV10 supercell at one k-point, searched from several starting structures in PBEsol, corrected for its size, and set against HSE06's band edges, with the energies of the states that are stable or nearly so from a larger supercell of 100 atoms at four k-points", "program": "VASP 6.6.1 for the supercells and the alignment of the band edges, and our DFT code for the host's permittivities, gap in HSE06 and competing phases, with our own scripts for the search, the relaxations and the size correction", "known_error": "As it's run here, against 16 measured levels of s and p elements on a site (12 in Si or Ge), this method was 0.09 eV off on average, or 7% of the gap (34% at worst), where guessing mid-gap is 31% off. That passed our mark. It gave no value for 2 more. For impurities of all sorts it missed our pass mark in Ge, since it lacked over a fifth of the levels and it often mistook the change from one guest to another: 29 levels were 24% of the gap off on average, and mostly too high. The tests of the method as it's run here weren't blind: the calculation, and our rules for which values count, were refined after results on those cases had been seen, though nothing was fitted to them. Formation energies were checked only for 8 interstitial 3d metals in Si, and were 0.43 eV (16%) from measured ones on average, and mostly too low.", "formation_energies": "They are VASP's, all lowered by 0.03 eV, which is our DFT code's difference from it on single points at a charge of 0, each with its own elements. That is because VASP's PAW files here are lighter."}, "values": {"host_band_gap_in_HSE06_eV": 0.72, "stable_charges": [0], "transition_levels": [], "formation_energy_with_fermi_level_at_valence_band_top_eV": {"0": 1.01}, "formation_energy_with_fermi_level_in_mid_gap_eV": 1.01, "growth_for_these_energies": {"favours_the_defect": "most", "chemical_potentials_from_elements_at_0_K_eV": {"Sr": -3.96, "Ge": 0.0}, "in_equilibrium_with": ["solid SrTe from the Materials Project"]}}, "bader_charges": {"method": "Bader's partition of r²SCAN+rVV10's density in our DFT code, on VASP's structures and spins, in units of e. They are usually much smaller than formal charges.", "by_the_cell's_charge": {"0": {"guest": 1.41, "atom_that_it_replaces": 0.39, "nearest_neighbours": [{"element": "Te", "count": 6, "mean_charge": -0.57, "in_the_perfect_crystal": -0.39}]}}}, "second_code": {"method": "Our DFT code repeated the stable states in r²SCAN+rVV10 as single points on VASP's structures and spins, with its own PAW files and its own energies of the elements. It then searched each for a lower electronic state, with the spin free and the atoms held. The structures, the band edges, any change in a larger supercell and any hydrogen-like estimate are taken from the first calculation, so those aren't checked.", "formation_energy_from_the_elements_in_mid_gap": {"VASP_eV": -2.92, "dft_eV": -2.95, "difference_as_percent": -0.9}, "search_by_charge": {"0": "It found no state more than 0.05 eV lower."}}}, "HSE06": {"method": {"name": "HSE06 supercell at one k-point, with the atoms relaxed from where r²SCAN+rVV10 left them after a search in PBEsol, and corrected for its size, with r²SCAN+rVV10's changes of energy in a larger supercell of 100 atoms at four k-points", "program": "Our DFT code, after the semilocal runs in VASP 6.6.1, with our own scripts for the search, the relaxations and the size correction", "known_error": "As it's run here, against 18 measured levels of s and p elements on a site (13 in Si or Ge), this method was 0.08 eV off on average, or 9% of the gap (36% at worst), and mostly too high, where guessing mid-gap is 32% off. That passed our mark. For impurities of all sorts it missed our pass mark in Ge, since it lacked over a fifth of the levels and it often mistook the change from one guest to another: 30 levels were 24% of the gap off on average, and mostly too high. The tests of the method as it's run here weren't blind: the calculation, and our rules for which values count, were refined after results on those cases had been seen, though nothing was fitted to them."}, "values": {"host_band_gap_eV": 0.72, "stable_charges": [0], "transition_levels": []}}, "DD-RSH-CAM": {"method": {"name": "DD-RSH-CAM supercell at one k-point, with the atoms relaxed from where r²SCAN+rVV10 left them after a search in PBEsol, and corrected for its size, with r²SCAN+rVV10's changes of energy in a larger supercell of 100 atoms at four k-points", "program": "Our DFT code, after the semilocal runs in VASP 6.6.1, with our own scripts for the search, the relaxations and the size correction", "known_error": "As it's run here, against 16 measured levels of s and p elements on a site (13 in Si or Ge), this method was 0.10 eV off on average, or 10% of the gap (42% at worst), and mostly too high, where guessing mid-gap is 31% off. That passed our mark. It gave no value for 2 more. For impurities of all sorts it missed our pass mark in Ge, since it lacked over a fifth of the levels and it often mistook the change from one guest to another: 30 levels were 23% of the gap off on average, and mostly too high. The tests of the method as it's run here weren't blind: the calculation, and our rules for which values count, were refined after results on those cases had been seen, though nothing was fitted to them."}, "values": {"host_band_gap_eV": 0.54, "stable_charges": [0], "transition_levels": []}}}, "agreement": "The functionals r²SCAN+rVV10, HSE06 and DD-RSH-CAM agree that this defect stays neutral, with no donor or acceptor level. These results aren't independent: the hybrids start from r²SCAN+rVV10's structures and spins, or from each other's, and try no other charge, and r²SCAN+rVV10 takes HSE06's band edges.", "formation_energy_from_the_elements_in_mid_gap": {"about": "The guest comes from its element at 0 K, and any atom that it replaces returns to its own, so no compound limits their chemical potentials. The Fermi level is in the middle of HSE06's gap, and each method has its own lowest charge there. The elements have r²SCAN's structures and magnetic orders in each method, but for weak moments and moves worth under 0.05 eV, and any change that r²SCAN found in a larger supercell is added in each. Unless it's noted otherwise, the r²SCAN and rev-vdW-DF2 values are VASP's, shifted by our DFT code's difference from it on single points in r²SCAN. The HSE06 value comes from the same code and supercells as its levels, with no dispersion forces. The rev-vdW-DF2 value comes from single points in VASP on r²SCAN's structures and spins, at each charge within 0.5 eV of the lowest in r²SCAN. HSE06's and rev-vdW-DF2's formation energies haven't been checked against measurements.", "r²SCAN+rVV10": {"program": "VASP, shifted towards our DFT code", "charge": 0, "energy_eV": -2.95}, "HSE06": {"program": "our DFT code", "charge": 0, "energy_eV": -2.78, "by_charge_with_fermi_level_at_valence_band_top_eV": {"0": -2.78}}, "rev-vdW-DF2": {"program": "VASP, shifted towards our DFT code", "charge": 0, "energy_eV": -2.4}, "agreement": {"on_the_sign": "they agree", "spread_eV": 0.55, "spread_as_percent_of_the_mean_size": 20}}, "explaining_quantities": {"about": "These are for the first supercell, and the charges that came out stable, except those whose energy is only an estimate. Each functional relaxes from the last one's structure, and stops once it's predicted to gain under 8 meV more (16 in r²SCAN, after its first step), so distances may be a few hundredths of an Å off its own minimum, or still the last one's. One k-point can split bonds that should be equal, by as much as 6% for a soft centre in a narrow gap, and so a splitting of that size doesn't show a real distortion. A guest's move off its site may be false too. Orbitals are Kohn–Sham ones at the supercell's one k-point, which misses the band edges, and count from that functional's own valence-band top with no correction for the cell's charge, so they aren't transition levels. The nearest atoms needn't all be bonded.", "host_band_edges_on_r²SCAN+rVV10's_structure_with_the_mean_potentials_aligned": {"r²SCAN+rVV10": {"valence_band_top_eV": 0.0, "conduction_band_bottom_eV": 0.52}, "HSE06": {"valence_band_top_eV": -0.11, "conduction_band_bottom_eV": 0.61}}, "host_static_permittivity_in_r²SCAN_principal_values": [39.2, 105.8, 105.8], "r²SCAN+rVV10": {"moments_and_shares": "within VASP's atomic spheres", "nearest_atoms_of_the_replaced_atom_Å": {"Te": [2.8, 2.86, 2.86, 3.17, 3.18, 3.23]}, "by_charge": {"0": {"nearest_atoms_Å": {"Te": [3.15, 3.16, 3.16, 3.19, 3.22, 3.22]}, "guest_off_its_site_Å": 0.3, "largest_move_of_a_host_atom_Å": 0.22, "the_cell's_moment_μB": 0, "highest_filled_orbital": {"eV": -0.42, "percent_on_the_guest": 2}, "lowest_empty_orbital": {"eV": 0.85, "percent_on_the_guest": 0}}}}, "HSE06": {"moments_and_shares": "Hirshfeld's and Voronoi's, in our DFT code", "nearest_atoms_of_the_replaced_atom_Å": {"Te": [2.8, 2.86, 2.86, 3.18, 3.18, 3.23]}, "by_charge": {"0": {"nearest_atoms_Å": {"Te": [3.16, 3.19, 3.19, 3.22, 3.23, 3.23]}, "guest_off_its_site_Å": 0.24, "largest_move_of_a_host_atom_Å": 0.22, "the_cell's_moment_μB": 0, "highest_filled_orbital": {"eV": -0.48, "percent_on_the_guest": 2}, "lowest_empty_orbital": {"eV": 1.12, "percent_on_the_guest": 0}}}}, "DD-RSH-CAM": {"moments_and_shares": "Hirshfeld's and Voronoi's, in our DFT code", "nearest_atoms_of_the_replaced_atom_Å": {"Te": [2.81, 2.87, 2.87, 3.17, 3.17, 3.22]}, "by_charge": {"0": {"nearest_atoms_Å": {"Te": [3.17, 3.19, 3.2, 3.2, 3.2, 3.2]}, "guest_off_its_site_Å": 0.25, "largest_move_of_a_host_atom_Å": 0.22, "the_cell's_moment_μB": 0, "highest_filled_orbital": {"eV": -0.47, "percent_on_the_guest": 2}, "lowest_empty_orbital": {"eV": 0.87, "percent_on_the_guest": 0}}}}}, "structure": {"host": {"relaxed_in": "r²SCAN+rVV10", "relaxed_by": "our DFT code", "cell": {"a": 4.171, "c": 10.808}, "sites": [["Ge", "3a", 0, 0, 0], ["Te", "3a", 0, 0, 0.4678]], "starting_structure": "a calculated one from the Materials Project"}, "defect_in_r²SCAN+rVV10": {"supercell_vectors_Å": [[0.0, 0.0, -10.808], [10.428, 6.021, -3.603], [0.0, -12.042, -3.603]], "the_16_nearest_atoms_from_the_guest_by_charge_Å": {"0": [["Te", 0.04, -2.47, -1.96], ["Te", 2.16, 1.25, -1.93], ["Te", -2.12, 1.27, -1.96], ["Te", -2.17, -1.25, 1.97], ["Te", 2.26, -1.23, 1.93], ["Te", 0.06, 2.57, 1.93], ["Ge", 2.1, -3.6, 0.34], ["Ge", -2.07, 3.62, 0.34], ["Ge", 2.1, -1.2, -3.42], ["Ge", 0.01, 2.42, -3.42], ["Ge", -2.09, -1.2, -3.43], ["Ge", 4.18, -0.02, 0.37], ["Ge", 2.07, 3.64, 0.37], ["Ge", -2.12, -3.63, 0.35], ["Ge", -4.2, -0.02, 0.36], ["Ge", -0.06, -2.43, 3.89]]}}}, "notes": {"on all the methods": ["Charges from +2 to −2 were calculated, in a supercell of 50 atoms whose images lie 10.8 Å apart. There, at one mean-value k-point, away from Γ, VASP relaxed 30 defect structures with PBEsol, and then, with r²SCAN+rVV10, the best at each charge that the defect held. A relaxation stops, often at its first step in the second functional, once it is predicted to gain under 4 meV more in the first or 8 meV in the second (16 after its first step), and that gain is counted. One that runs out of steps may have up to 50 meV left. The size correction (after Kumagai and Oba) uses a static permittivity of 39 to 106 by axis. Of the structures in PBEsol, 4 began from random distortions, at a charge of 0. Where PBEsol left other forms near the best there, the lowest few were relaxed in r²SCAN+rVV10 too. That stage found no clearly lower state that is counted.", "An electron that might trap itself beside it wasn't sought.", "Only the nearest neighbours are listed, so longer bonds may be left out.", "Every value leaves out spin–orbit coupling, which in r²SCAN+rVV10 narrows the host's gap by 0.10 eV (20%).", "The host was relaxed with its symmetry kept. On a coarser k-mesh that both codes took, VASP's gap with the supercell's PAW files differs from our DFT code's in HSE06 by −0.020 eV (−2.7%), and in DD-RSH-CAM by +0.030 eV (+5.5%).", "DD-RSH-CAM's share of exact exchange comes from the electronic permittivity in r²SCAN, and wasn't made self-consistent. Fitted to the screening in the random-phase approximation on r²SCAN's bands, its inverse range is 1.21 Å⁻¹.", "The search can still miss a lower structure. In 91 settled defects of a random sample, twelve further random starting structures at each charge that they held lowered the least energy at some Fermi level by over 0.1 eV in 11, in r²SCAN's first supercell. The median of those falls was 0.4 eV (17% of the gap), and the largest 1.9 eV. Counting unstable charges too, 27 of 424 states fell by over 0.1 eV. This record's values include no such further random structures.", "To scale any error here, 0.1 eV is 14% of this crystal's gap in HSE06. The tests and other runs of ours that the methods' notes cite mostly used earlier builds of the programs."], "on r²SCAN+rVV10": ["Aligned by the mean electrostatic potential, HSE06's valence-band top lies 0.11 eV below r²SCAN+rVV10's, and its conduction-band bottom 0.09 eV above r²SCAN+rVV10's, whose gap is 0.52 eV with the supercell's settings. Unless it is said below, a deep level stays put while those edges move, so its depth changes by that edge's shift.", "With r²SCAN+rVV10, VASP also relaxed the states that are stable or nearly so in a larger supercell, of 100 atoms whose images lie 14.0 Å apart, and corrected them likewise. That changed their energies by −0.06 eV at 0. In that cell they and the perfect crystal were last relaxed with four k-points in place of one, which by itself changed their energies by up to 0.09 eV. One k-point had distorted the perfect crystal there, by 0.06 Å (root mean square), which the four undid. The first supercell keeps such a distortion, of 0.04 Å in r²SCAN+rVV10, so its structures are less sure. The results include those changes, while the structures are the first cell's. Any other charge takes the change of the nearest one that was repeated. Counting from the valence-band top, the first cell alone gave no level in the gap.", "The defect is neutral at every Fermi level, with no level in the gap.", "At a charge of 0, it has 6 Te at 3.15 to 3.22 Å, where Ge had 6 Te at 2.81 to 3.23 Å, and lies 0.3 Å off the site.", "The chemical potentials rest on energies at 0 K in r²SCAN+rVV10, by our DFT code, of the elements, the host and any competing phases, each relaxed within its symmetry and searched for lower magnetic states in small cells. Those phases were picked from lists of known and predicted crystals by earlier calculations and learned potentials' estimates, so one may have been missed. Unmeasured cells that seem to be only the host with a little of the guest weren't counted.", "The formation energy depends only on the difference between the two chemical potentials, and other pairs may give the same."], "on HSE06": ["Our DFT code then relaxed the perfect cell and one of the defect's structures in HSE06, on the same lattice but without dispersion forces. The perfect cell's atoms moved by up to 0.01 Å, which gained 0.01 eV, and the defect's structures were given the same moves beforehand. The valence-band top and the gap of 0.72 eV are HSE06's by our DFT code for the crystal's own cell, whose atoms were relaxed likewise, but on a k-mesh and with its symmetry kept. That hardly changed the gap.", "At each structure's end our DFT code searched for a lower electronic state, with the net spin free. The atoms were held in that search, so it can miss a state that is lower only once they have moved. For the states that count it found none more than 0.03 eV lower.", "With r²SCAN+rVV10, VASP also relaxed the states that are stable or nearly so in a larger supercell, of 100 atoms whose images lie 14.0 Å apart, and corrected them likewise. That changed their energies by −0.06 eV at 0. In that cell they and the perfect crystal were last relaxed with four k-points in place of one, which by itself changed their energies by up to 0.09 eV. One k-point had distorted the perfect crystal there, by 0.06 Å (root mean square), which the four undid. The first supercell keeps such a distortion, of 0.04 Å in r²SCAN+rVV10, so its structures are less sure. HSE06 wasn't run in that cell, and its energies at those charges are given the same changes. Any other charge takes the change of the nearest one that was repeated.", "The defect is neutral at every Fermi level, with no level found in the gap. No positive state was found to be stable in the gap. No negative state was found to be stable in the gap.", "Counting from the valence-band top, the study from r²SCAN+rVV10's energies, in the same gap, has no level in the gap.", "At a charge of 0, it has 6 Te at 3.16 to 3.23 Å, where Ge had 6 Te at 2.81 to 3.24 Å.", "The defect's own relaxation in HSE06 gained 0.01 eV at 0."], "on DD-RSH-CAM": ["Our DFT code then relaxed the perfect cell and one of the defect's structures in DD-RSH-CAM, on the same lattice but without dispersion forces. The perfect cell's atoms moved by up to 0.01 Å, which gained 0.01 eV, and the defect's structures were given the same moves beforehand. The valence-band top and the gap of 0.54 eV are DD-RSH-CAM's by our DFT code for the crystal's own cell, whose atoms were relaxed likewise, but on a k-mesh and with its symmetry kept. That narrowed the gap by 0.01 eV. DD-RSH-CAM's share of exact exchange falls from 100% at short range to 3% at long range, which is the inverse of the crystal's electronic permittivity, and is half way between at 0.4 Å.", "At each structure's end our DFT code searched for a lower electronic state, with the net spin free. The atoms were held in that search, so it can miss a state that is lower only once they have moved. For the states that count it found none more than 0.03 eV lower.", "With r²SCAN+rVV10, VASP also relaxed the states that are stable or nearly so in a larger supercell, of 100 atoms whose images lie 14.0 Å apart, and corrected them likewise. That changed their energies by −0.06 eV at 0. In that cell they and the perfect crystal were last relaxed with four k-points in place of one, which by itself changed their energies by up to 0.09 eV. One k-point had distorted the perfect crystal there, by 0.06 Å (root mean square), which the four undid. The first supercell keeps such a distortion, of 0.04 Å in r²SCAN+rVV10, so its structures are less sure. DD-RSH-CAM wasn't run in that cell, and its energies at those charges are given the same changes. Any other charge takes the change of the nearest one that was repeated.", "The defect is neutral at every Fermi level, with no level found in the gap. No positive state was found to be stable in the gap. No negative state was found to be stable in the gap.", "Counting from the valence-band top, the study from r²SCAN+rVV10's energies, in HSE06's gap of 0.7 eV, has no level in the gap.", "At a charge of 0, it has 6 Te at 3.19 Å, where Ge had 6 Te at 2.82 to 3.22 Å.", "The defect's own relaxation in DD-RSH-CAM gained 0.01 eV at 0."]}, "run_times": ["HSE06 single point, with a search for lower states, in our DFT code (50 atoms): 167 s on 8 vCPUs (AMD EPYC).", "HSE06 relaxation, with a search for lower states, in our DFT code, 2 runs (50 atoms): 144 to 223 s each on 8 vCPUs (AMD EPYC).", "HSE06 band edges of the host in our DFT code (2 atoms): 6 s on 16 vCPUs (AMD EPYC).", "HSE06 relaxation of the host's own cell in our DFT code (2 atoms): 12 s on 8 vCPUs (AMD EPYC).", "HSE06 band edges of the host in our DFT code (2 atoms): 37 s on 8 vCPUs (Intel Xeon).", "DD-RSH-CAM single point, with a search for lower states, in our DFT code (50 atoms): 220 s on 8 vCPUs (AMD EPYC).", "DD-RSH-CAM relaxation, with a search for lower states, in our DFT code, 2 runs (50 atoms): 124 to 310 s each on 8 vCPUs (AMD EPYC).", "DD-RSH-CAM band edges of the host in our DFT code (2 atoms): 9 s on 16 vCPUs (AMD EPYC).", "DD-RSH-CAM relaxation of the host's own cell in our DFT code (2 atoms): 9 s on 8 vCPUs (AMD EPYC).", "DD-RSH-CAM band edges of the host in our DFT code (2 atoms): 42 s on 8 vCPUs (Intel Xeon).", "HSE06 single point of a reference in our DFT code, 2 runs (1 to 2 atoms): 14 to 16 s each on 8 vCPUs (AMD EPYC, Intel Xeon).", "r²SCAN+rVV10 single point, with a search for lower states, in our DFT code, 2 runs (50 atoms): 81 to 101 s each on 8 vCPUs (Intel Xeon).", "r²SCAN+rVV10 single point of a reference in our DFT code, 2 runs (1 to 2 atoms): 5 to 6 s each on 8 vCPUs (AMD EPYC, Intel Xeon)."]}